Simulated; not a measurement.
{"formula": "Y3RuSi3", "space_group": "C2/m", "property": "vacancy", "of": {"defect": "Si vacancy", "site": ["Si", "4i", 0.3901, 0, 0.9251], "charge": 0}, "method": {"name": "r²SCAN supercell, relaxed in a fixed cell", "program": "dft", "known_error": "In 25 pure metals the vacancy's energy was 0.3 eV from the measured one on average and up to 1.1 eV off; no alloy or metallic compound was checked, and of magnetic compounds only two oxides, whose O vacancies were 0.3 and 0.9 eV too high."}, "notes": ["It is in a ferromagnetic supercell of 70 atoms that repeats every 10.6 Å.", "In the compound the chemical potential of Si is at most its element's, and wherever it is lower, the vacancy costs less by as much.", "An element's sites are numbered in the order in which the structure lists them."], "caution": "The crystal's structure or ground state is in some doubt; see the notes after the results.", "values": {"formation_energy_with_its_atom_put_in_its_element_eV": 2.61, "the_same_with_no_atom_moved_eV": 2.73, "element_as": "Si (space group Fd-3m)", "change_of_net_moment_muB": 2.1}, "structure": {"cell": {"a": 10.62, "b": 4.224, "c": 13.585, "beta": 111}, "sites": [["Y", "4i", 0.0213, 0, 0.3761], ["Y", "4i", 0.103, 0, 0.9209], ["Y", "4i", 0.2452, 0, 0.2279], ["Ru", "4i", 0.2525, 0, 0.5857], ["Si", "4i", 0.3601, 0, 0.4571], ["Si", "4i", 0.3901, 0, 0.9251], ["Si", "4i", 0.4475, 0, 0.7614]], "relaxed_in": "r²SCAN", "starting_structure": "a calculated one from the Alexandria database"}, "ground_state": {"method": "r²SCAN", "program": "dft", "energy_above_hull_meV_per_atom": 0, "magnetic_order": "ferromagnetic", "kind_of_order_is_decided_in_this_method": false}, "notes_on_the_results": {"notes": ["Of the sites that DFT relaxed, the cheapest is Si2.", "Relaxing moves the nearest atoms: 2 Si by 0.06 Å outwards on average; 4 Y by 0.03 Å inwards.", "A learned potential (PET-OMat) gave DFT its first guesses, and found no other low minimum by pushing the atoms around this vacancy. Also relaxed: Si3, 0.53 eV higher (its largest move is Ru's 0.20 Å); Si1, 1.06 eV higher (its largest move is Ru's 0.29 Å). That comparison is only on the relaxation's coarser k-points.", "The remaining notes are on the crystal's structure and ground state.", "Learned potentials relaxed some other structures of this formula and put them higher, and DFT didn't calculate them, so one may still be lower.", "The magnetic order is undecided, since the lowest states are too close to rank with confidence. DFT often gives a metal weak moments that the real one lacks, so this one's may not be real."]}, "run_times": {"this_property": ["The learned potential PET-OMat, relaxations of a supercell with a vacancy (69 atoms, 3 defect positions): 21 s on 16 vCPUs (AMD EPYC).", "r²SCAN relaxation in a fixed cell, 4 runs (18 k-points, spin-polarised): from 2.7 min (69 atoms, 5 steps) to 8.5 min (70 atoms, 6 steps) on 16 vCPUs (AMD EPYC), summing to 21 min.", "r²SCAN single point, 6 runs (spin-polarised): from 14 s (14 atoms, 90 k-points) to 5.1 min (69 atoms, 108 k-points) on 16 vCPUs (AMD EPYC), summing to 15 min.", "Together these used 9.7 vCPU-hours.", "Its runs, timed or not, include those on the perfect crystal, but not any shared ones behind its element's energy."]}}